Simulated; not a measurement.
{"fragment": "Al(CH3)2Br", "formula": "AlC2H6Br", "face": "γ-TiAl(110)", "about": "Part of a network of reactions for the thermal atomic layer deposition of TiAl on itself. The slab was cut from the crystal at rev-vdW-DF2's lattice (a = 2.808, c = 4.064 Å), and is 8.4 Å thick, with its lowest 57% of atoms held and Al outermost. Its indices are those of the usual four-atom cell, whose a is √2 times that one. In rev-vdW-DF2 it had the lowest surface energy, by only 1 to 3%, of 8 endings of 5 low-index faces that aren't polar, each in its smallest cell, at chemical potentials midway between those of the film's equilibria with its two neighbouring solids. In rev-vdW-DF2's tests of this slab with Cl, CO and an adatom, a finer k-mesh than the energies' moved an energy of adsorption by up to 0.02 eV (1.3%), a wider cell (where the site was the same) by 0.02 eV (1.4%), and more held layers by 0.09 eV (6.0%), where the percentages are of those energies' mean size. The film is taken to be this form of the crystal, though it may grow in another, or be amorphous. The clean slab has no moment in rev-vdW-DF2, but r²SCAN+rVV10 has a magnetic state that is 5 meV an atom lower, which isn't used.", "method": "Plane-wave PAW DFT. rev-vdW-DF2 made the structures and vibrations, from starts that learned potentials proposed, and r²SCAN+rVV10, optB88-vdW and RPBE are single points on those structures. optB88-vdW is close kin to rev-vdW-DF2, so their agreement shows little, and RPBE has no dispersion, so it binds large fragments too weakly. A star marks what is adsorbed. Each fragment is alone in its cell on a clean face, where a film that grows is crowded and rough. Energies are electronic, with no zero-point energy unless they say so. The slab is Al48Ti36, with its lowest 48 atoms held, in a cell of 1.37 nm² by 25 Å, with a dipole correction. Its k-mesh is 2×2 shifted for structures and 3×3 for energies, which are extrapolated from a Gaussian smearing of 0.2 eV. Each energy had a search for lower electronic states. rev-vdW-DF2's also tested for a magnet, and the other methods have spin only where it found one. Free molecules and solids were relaxed in rev-vdW-DF2 too, in cells and meshes of their own, and each method has one cutoff for them and the slab. Atoms count as bonded within 1.22 times the sum of their covalent radii plus 0.1 Å, and hollows of different stacking aren't told apart. Wavenumbers are with the slab held still, so by the reduced mass the stretch of a bond to one of its atoms is too low, by up to about half where that atom is much the lighter.", "search": "The learned potential PET-MAD relaxed 112 starts, which were made by docking it at random sites. It then tried 64 changes to the lowest. Another learned potential relaxed 144 more starts. DFT relaxed 5 of the proposed structures.", "known_errors": ["Against 9 binding energies of H, O and small molecules on Ru, Rh and Ir, derived from measurements, the mean absolute error was 0.33 eV (29% of the mean size) in rev-vdW-DF2, 0.49 (43%) in r²SCAN+rVV10, 0.33 (29%) in optB88-vdW and 0.29 (25%) in RPBE. In rev-vdW-DF2, all of them were too strong. RPBE's error is mostly that of NH₃ and two alkanes, which it binds too weakly or not at all. In rev-vdW-DF2, 7 differences between them of over 0.2 eV (0.61 on average) were 25% off, and 100% had the right sign. So rev-vdW-DF2 missed our pass mark (0.2 eV and 25%, with differences under 50% off and 85% right in sign). Trends between faces are barely tested. No measured case had a halogen, a precursor or a large ligand, or was on Mo or a compound.", "In all 26 whole reactions that were checked against tabulated enthalpies (of metal halides, carbonyls and RuO₄), all four methods put the way from the gaseous precursor to the film too far uphill, by a mean 1.6 to 1.9 eV a molecule (47% to 57% of the mean size). Their spread doesn't show this error, and how it's shared among the steps is unknown.", "A random 75 early fragments were searched again, about three times as hard and from another seed. In rev-vdW-DF2 that found a state over 0.1 eV lower (3% of a mean formation energy) in 6 of them, by at most 0.8 eV. The larger ones among them had had about 50 to 65 starts on PET-MAD, where later ones have 112."], "first_starts_that_became_something_else_on_PET-MAD": {"Al(CH3)Br* + CH3*": 1, "Al(CH3)2* + Br*": 1}, "adsorption_energy_eV": {"reaction": "Al(CH3)2Br(g) → Al(CH3)2Br*", "rev-vdW-DF2": -1.34, "r²SCAN+rVV10": -1.51, "optB88-vdW": -1.32, "RPBE": -0.52, "range": "0.99 eV, 84% of their mean size (0.19 eV without RPBE)", "signs": "agree"}, "formation_energy_eV": {"reaction": "Al(solid) + HBr(g) + 2 CH4(g) → Al(CH3)2Br* + 1.5 H2(g)", "rev-vdW-DF2": -1.19, "r²SCAN+rVV10": -1.29, "optB88-vdW": -1.38, "RPBE": -0.27, "range": "1.11 eV, 108% of their mean size (0.19 eV without RPBE)", "signs": "agree"}, "desorption": {"about": "Whole, by detailed balance with an ideal gas, assuming that every collision sticks with no barrier, on 15 sites a nm². It may react sooner. The adsorbate's atoms vibrate harmonically on a rigid slab, with imaginary modes and those under 50 cm⁻¹ raised to that, which understates the entropy of what is loosely bound.", "°C": [200, 300, 400], "rev-vdW-DF2_zero_point_change_on_adsorbing_eV": 0.01, "free_energy_of_adsorption_at_10_Pa_eV": {"rev-vdW-DF2": [0.04, 0.32, 0.59], "r²SCAN+rVV10": [-0.13, 0.14, 0.42], "optB88-vdW": [0.05, 0.33, 0.61]}, "log10_rate_constant_per_s": {"rev-vdW-DF2": [4.2, 6.6, 8.2], "r²SCAN+rVV10": [2.4, 5.1, 6.9], "optB88-vdW": [4.4, 6.7, 8.3], "range": [2.0, 1.6, 1.4]}, "unbound_at_this_structure_or_too_weakly_bound_for_a_rate_in": ["RPBE"]}, "in_rev-vdW-DF2": {"bonded": "Al to 4 Al and 1 Ti; Br to 1 Al; C to 1 Al", "bonds_to_the_slab_Å": {"Al1–Al(s)": [2.65, 2.92, 2.95, 3.14], "Al1–Ti(s)": [2.77], "Br2–Al(s)": [2.52], "C3–Al(s)": [2.12]}, "own_bonds_Å": {"Al1–Br2": 2.62, "Al1–C3": 2.34, "Al1–C7": 1.98}, "bader_charge_e": -1.1, "bader_charges_e": {"Al1": 1.26, "Br2": -0.82, "C3": -0.87, "C7": -0.69}, "work_function_eV": {"clean": 4.29, "with_it": 4.46}, "d_band_centre_of_the_bonded_atoms_when_clean_eV": 1.13, "largest_move_of_a_slab_atom_Å": 0.27, "wavenumbers_cm-1": "33 51 91 96 117 127 149 159 169 180 229 239 384 525 599 630 648 665 1172 1187 1379 1384 1390 1398 2901 2912 2952 2982 3001 3010", "poses_and_their_eV_above_it_on_the_structures_mesh": [["Al to 4 Al and 1 Ti; Br to 1 Al; C to 1 Al", 0.0], ["Al to 3 Al and 1 Ti; Br to 1 Al; C to 1 Al", 0.06]], "structure_Å": "Al1 0.00 0.00 1.53; Br2 1.92 -1.38 2.65; C3 -1.80 -1.24 2.37; H4 -2.47 -2.11 2.38; H5 -0.97 -1.56 3.02; H6 -2.34 -0.42 2.87; C7 -0.12 1.36 2.97; H8 -1.02 1.99 2.87; H9 0.75 2.03 2.92; H10 -0.14 0.89 3.96; Ti(s) 0.17 0.16 -1.23; Al(s) 2.23 1.58 -0.03; Al(s) -1.91 1.59 -0.06; Al(s) 2.26 -1.24 0.16; Al(s) -1.96 -1.24 0.25"}, "run_times": ["a search for a fragment's poses with the learned potential PET-MAD (94 atoms): 940 s on 16 vCPUs (Intel Xeon).", "relaxations with a learned potential, and not DFT (94 atoms): 24 s on one shared H100.", "rev-vdW-DF2 relaxation of a slab, 6 runs (84 to 94 atoms): 24 to 383 s each on 16 vCPUs (AMD EPYC, Intel Xeon).", "rev-vdW-DF2 single point on a slab, with a search for lower electronic states, 4 runs (84 to 94 atoms): 22 to 658 s each on 16 vCPUs (AMD EPYC, Intel Xeon).", "r²SCAN+rVV10 single point on a slab, with a search for lower electronic states, 2 runs (84 to 94 atoms): 85 to 132 s each on 16 vCPUs (AMD EPYC).", "optB88-vdW single point on a slab, with a search for lower electronic states, 2 runs (84 to 94 atoms): 35 to 45 s each on 16 vCPUs (AMD EPYC).", "RPBE single point on a slab, with a search for lower electronic states, 2 runs (84 to 94 atoms): 26 to 33 s each on 16 vCPUs (AMD EPYC).", "rev-vdW-DF2 force constants of an adsorbate by finite differences in the DFT code, 2 runs (94 atoms): 308 to 413 s each on 16 vCPUs (AMD EPYC)."]}